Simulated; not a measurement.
{"formula": "FeRhPt3", "space_group": "Cmcm", "property": "plasma frequency and Fermi velocity", "method": {"name": "r²SCAN", "program": "The DFT code and BoltzTraP2 26.3.1", "known_error": "In our tests on 28 metals, its plasma frequencies missed the measured ones by 13% in the median and were mostly too high, most of all in the magnets Fe and FeSn, at 1.7 and 2.6 times the measured."}, "notes": ["BoltzTraP2 interpolated the bands from 4416 irreducible k-points. The sums over the Fermi surface are at 300 K, without spin–orbit coupling. The plasma frequency is Drude's, unscreened. All electrons are taken to have one mean free path λ, which isn't calculated. Correlations that make electrons heavier are left out.", "These are the figures of the magnetic order that is given, and can change much with that order.", "The remaining notes are on the crystal's structure and ground state.", "r²SCAN puts the magnetic metals Cr, Fe and Co too low in energy beside many of their compounds, so one that has been made can seem unstable, most of all where that element is among its competing phases.", "The magnetic orders were compared without spin–orbit coupling, which is strong on Rh, and can change which is lowest.", "r²SCAN can give a metal moments that are too large, or that the real one lacks, and can choose the wrong order."], "structure": {"cell": {"a": 3.871, "b": 19.517, "c": 3.847}, "sites": [["Fe", "4c", 0, 0.1502, 0.25], ["Rh", "4c", 0, 0.3492, 0.25], ["Pt", "4c", 0, 0.5529, 0.25], ["Pt", "4c", 0, 0.7504, 0.25], ["Pt", "4c", 0, 0.9454, 0.25]], "relaxed_in": "r²SCAN", "starting_structure": "a calculated one from the Alexandria database"}, "values": {"plasma_frequency_eV": 4.58, "rms_fermi_velocity_1e5_m_per_s": 4.29, "resistivity_times_mean_free_path_1e-16_ohm_m2": 12.3, "lowest_plasma_frequency_eV": 3.89, "highest_plasma_frequency_eV": 5.06, "resistivity_times_mean_free_path_along_best_axis_1e-16_ohm_m2": 10.0, "resistivity_times_mean_free_path_along_worst_axis_1e-16_ohm_m2": 15.6, "spin_polarisation_of_current_percent": 27}, "ground_state": {"method": "r²SCAN", "program": "dft", "energy_above_hull_meV_per_atom": 11, "magnetic_order": "ferromagnetic"}, "notes_on_the_results": {"notes": ["The plasma frequency is 5.06 eV along c, 4.70 along a and 3.89 along b, with a root mean square of 4.58.", "The resistivity times λ is 10.0 × 10⁻¹⁶ Ω m² along c, 12.5 along a and 15.6 along b, with a harmonic mean of 12.3.", "The mean plasma frequency is 3.65 eV for the majority spin and 2.77 eV for the minority spin, which add in squares. In these sums the two spins have 0.37 and 0.27 states per eV and atom, with root-mean-square velocities of 4.49 and 3.99 × 10⁵ m/s. With one relaxation time, the current's spin polarisation is 27%, in favour of the majority spin."]}, "run_times": {"this_property": ["r²SCAN single point with band energies, 25 runs (10 atoms, 640 k-points, spin-polarised): from 18 s (bands at 98 k-points) to 49 s (bands at 320 k-points) on 16 vCPUs (AMD EPYC), summing to 13 min.", "BoltzTraP2, band interpolation and Boltzmann transport, 4 runs (10 atoms, 23 bands): from 12 s (98 irreducible k-points) to 23 s (1,629 irreducible k-points) on 4 vCPUs (AMD EPYC), summing to 65 s.", "BoltzTraP2, band interpolation and Boltzmann transport (10 atoms, 23 bands, 4,416 irreducible k-points): 1.9 min on 32 vCPUs (AMD EPYC).", "Together these used 4.6 vCPU-hours."]}}